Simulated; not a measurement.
{"title": "CF₂ inserting into the Si–O back bond of (*O)SiF₃, on α-quartz SiO₂(0001) with 9.7 F per nm² (after 1 HF)", "sort": "insertion into a back bond", "process": "chemical etching, by neutral molecules or atoms in a vacuum, with no ions, light or solvent", "equation": "(*O)SiF₃ + CF₂(g) → SiF₃–CF₂–*O", "notation": "A star marks an atom that is bound to the rest of the solid, a dot a dangling bond, and (g) one molecule or atom in the gas.", "surface": "α-quartz SiO₂(0001) with 9.7 F per nm². The surface had already been through (*O)₂SiF₂ + HF(g) → (*O)SiF₃ + *OH. Each earlier step gave the lowest such product that a search found, whatever its barrier.", "molecules": ["CF₂, difluorocarbene"], "series": [{"series": "An insertion into one of a surface atom's bonds (the etchant: CF₂; the atom's end groups: F₃; the atom's bonds to the solid: 1; the earlier steps: 1 × HF; the kind of bond: one to the solid)", "what_changes": "the surface and its site", "here": "α-quartz SiO₂(0001) with 9.7 F per nm²; site 1; (*O)SiF₃; bond to *O (a back bond)"}, {"series": "An insertion into one of a surface atom's bonds (the etchant: CF₂; the surface: α-quartz SiO₂(0001) with 9.7 F per nm²; the site: 1; the atom's end groups at first: F₂; the kind of bond: one to the solid; the earlier steps' gas: HF)", "what_changes": "the number of earlier steps on that atom", "here": "1, (*O)SiF₃, bond to *O (a back bond)"}], "method": {"slab": "The slab was cut from the bulk crystal, with five planes of Si. Its lowest layers are held at the bulk's places, and their cut bonds are capped with OH. Its top was annealed with the learned potential PET-MAD-S 1.6, and r²SCAN+rVV10 then chose among several forms. For this record DFT relaxed all but the 56 held atoms of the slab's 135 (Si₃₅H₁₅O₇₀F₁₅), in a periodic cell of 12.88 by 12.88 Å at 120° (1.44 nm²) that is 25 Å high. The cell's sides and the held atoms' places were set beforehand, with our DFT code, another plane-wave PAW code.", "dft": "Plane-wave PAW DFT in VASP 6.6.1, with a cutoff of 500 eV, the Γ point alone, Gaussian smearing of 0.01 eV and a dipole correction. Each gas is one molecule in a box, at the same cutoff. The PAW datasets are VASP's C_GW_new, F_GW_new, H_GW, O_GW_new and Si, whose projectors are applied in real space on slabs. Structures were converged on r²SCAN+rVV10's own forces, to 0.03 eV/Å unless a doubt says otherwise, by our optimiser, in which a learned potential only chooses the next point. Each energy is then a single point from a fresh start, with its total moment held at a whole number. Where a closed shell on a slab had orbitals that polarise easily, or a narrow gap, a start with opposed moments was tried too, and a triplet if that won, if the gap was narrow or, in r²SCAN+rVV10, if one atom had filled and empty levels close together. A molecule with a small gap was tried at other total moments. Other methods began from r²SCAN+rVV10's moments, and on a slab kept an open shell's total. The lowest state is given, and that search can miss a lower one. The values in HSE06-D3(BJ), rev-vdW-DF2 and RPBE are such single points on r²SCAN+rVV10's structures, and not those methods' own minima or saddles. RPBE has no dispersion term, so can put a state that dispersion binds, as it does a large adsorbed molecule, far too high. Short launches in RPBE start each run, seed its spins, and print the charges of r²SCAN+rVV10's orbitals, which they then hold still. Their energies and forces, of which VASP can warn, aren't used. HSE06's exact exchange is on VASP's coarser grid (PRECFOCK = Fast), which by an estimate puts about 1% of such cases off by 0.02 to 0.05 eV, or over 10% of a small value.", "search": "Paths were searched with the potential PET-MAD (PET-MAD-S 1.6, learned from r²SCAN without spin), with D3(BJ) added. From 1 choice of reacting atoms it relaxed 98 poses with the bonds half made, tried to climb from 4 of them to saddles, and drove the bonds from 10 other starts, and found 9 paths, repeats included. 2 of the lowest paths were then tried in DFT. The record gives one that runs downhill from the gas if there is one, and otherwise the lowest, preferring those without side reactions. Each saddle has a negative curvature in DFT, and was followed down on both sides. A lower path, or another reaction altogether, may exist. Any barrier between the gas and the path's start wasn't searched for in DFT. Beside those counts, a second search from 23 new starts, with another learned potential, offered DFT one further path. The lowest product was also sought by a second search, from new starts.", "clusters": "A value “on a cluster” is the slab's in HSE06-D3(BJ), plus the named method's less HSE06-D3(BJ)'s on CH3F5OSi2, which is cut from each structure around the reacting atoms, with H on its 3 cut bonds. A gas is its own cluster. Those runs are PySCF's, all-electron and scalar-relativistic (X2C), with density fitting and no counterpoise correction. The functionals are in x2c-TZVPPall with added diffuse functions, and the VV10 and rVV10 terms are evaluated on densities that were converged without them. CCSD(T) is on restricted Hartree–Fock orbitals in x2c-TZVPPall, with a frozen core, and without the empty natural orbitals that MP2 and HSE06 hardly fill. MP2 adds those orbitals and the step to x2c-QZVPPall with diffuse functions, without extrapolating. Whatever the cluster leaves out, such as most of a molecule's binding by dispersion, stays the hybrid's. As a test of the cut, the change from r²SCAN+rVV10 to HSE06-D3(BJ) in the barrier differs by 0.06 eV between cluster and slab, or 5% of that value. In six steps of deposition, ωB97M-V's values on a cluster lay a mean 0.07 eV (6%) from its values on the whole slab in our DFT code, mostly binding more, and 0.19 eV (25%) for one adsorption.", "zero_point_terms": "They are harmonic, from the vibrations of 9 atoms at and around the reacting bonds, with all the others held. DFT's are from central differences of 0.03 Å, which soften the turning of an X–H, so that a free H₂'s or HF's reads up to about 200i cm⁻¹. "}, "known_errors": ["Where 17 saddles from the same search were set against experiments, mostly for small molecules on silicon and metals, r²SCAN+rVV10's energy from the gas was off by 0.38 eV on average (70% of their mean size), and too low in 16. Against seven measured activation energies of eliminations from silanes, halodisilanes and germanes in the gas, r²SCAN+rVV10 with zero-point terms was off by 0.18 eV on average (8%), and missed our mark on the changes between like reactions (0.28 eV off, or about 100% of their mean size). On those molecules ωB97M-V (7%) and CCSD(T) (5%) met our marks. These checks, and any counts of repeated searches, are from calculations in our DFT code, another code. The quickest 26 of 28 steps that were searched afresh in both codes had the same sort of outcome, though in one a search found only a part of the path. Their r²SCAN+rVV10 barriers and other energies differed by a mean 0.018 eV (under 2%), and by at most 0.05 eV but for two reaction energies (0.13 and 0.28 eV), whose searches probably found different products. The other 2 weren't compared.", "In a random 44 steps with a whole barrier, a harder search from another seed moved that by a mean 0.04 eV (3%), and lowered no highest saddle by over 0.05 eV, but in two it found only a barrier 0.3 or 0.5 eV (5 or 48%) higher. Of eight with a partial or stray path, it lowered one by 1.05 eV (75% of those barriers' mean). Of 11 with no barrier, it gave a saddle in one. ", "Energies are electronic ones, extrapolated to no smearing, with no zero-point, thermal or entropy terms and no spin–orbit coupling. They hold for this slab and coverage, and the slab's size wasn't varied for this case.", "A surface that earlier steps prepared may not be in its lowest form. "], "reacting_bonds": {"mechanism_searched": "The bond parts, and CF₂ bridges its two atoms.", "site_and_mechanism": "directly", "bonds_to_form": ["Si85–C136", "O78–C136"], "bonds_to_break": ["Si85–O78"]}, "outcome": "One saddle was found on the path.", "values": [{"quantity": "barrier", "definition": "The energy of the saddle less that of the path's start.", "eV": {"r²SCAN+rVV10": 1.09, "CCSD(T) on a cluster": 1.63, "HSE06-D3(BJ)": 1.27, "rev-vdW-DF2": 1.06, "RPBE": 1.54, "ωB97M-V on a cluster": 1.49}, "agreement": "The slab's 3 methods with dispersion span 0.21 eV, or 19% of r²SCAN+rVV10's value.", "zero_point_term_to_add_eV": {"r²SCAN+rVV10": 0.05}}, {"quantity": "saddle's energy from the gas", "definition": "The energy of the saddle less that of the reactants apart. It's negative where the saddle lies below the gas's level.", "eV": {"r²SCAN+rVV10": 0.83, "CCSD(T) on a cluster": 1.44, "HSE06-D3(BJ)": 1.08, "rev-vdW-DF2": 0.87, "RPBE": 1.63, "ωB97M-V on a cluster": 1.3}, "agreement": "The slab's 3 methods with dispersion agree on the sign, and span 0.25 eV, or 30% of r²SCAN+rVV10's value. RPBE, without dispersion, has the same sign as r²SCAN+rVV10.", "zero_point_term_to_add_eV": {"r²SCAN+rVV10": 0.07}}, {"quantity": "reverse barrier", "definition": "The energy of the saddle less that of the path's end.", "eV": {"r²SCAN+rVV10": 1.48, "CCSD(T) on a cluster": 1.63, "HSE06-D3(BJ)": 1.63, "rev-vdW-DF2": 1.45, "RPBE": 1.58, "ωB97M-V on a cluster": 1.6}, "agreement": "The slab's 3 methods with dispersion span 0.18 eV, or 12% of r²SCAN+rVV10's value.", "zero_point_term_to_add_eV": {"r²SCAN+rVV10": -0.04}}, {"quantity": "largest rise", "definition": "Each method's own largest rise from one state to a later one, between the reactants and the products, among the states that it calculated. In r²SCAN+rVV10 it's from the path's start to the saddle.", "eV": {"r²SCAN+rVV10": 1.09, "CCSD(T) on a cluster": 1.63, "HSE06-D3(BJ)": 1.27, "rev-vdW-DF2": 1.06, "RPBE": 1.63, "ωB97M-V on a cluster": 1.49}, "agreement": "The slab's 3 methods with dispersion span 0.21 eV, or 19% of r²SCAN+rVV10's value.", "zero_point_term_to_add_eV": {"r²SCAN+rVV10": 0.05}}, {"quantity": "adsorption energy", "definition": "The energy of the path's start less that of the reactants apart. It's negative where the gas binds, before it reacts. Only places near the reacting sites were searched.", "eV": {"r²SCAN+rVV10": -0.26, "CCSD(T) on a cluster": -0.18, "HSE06-D3(BJ)": -0.19, "rev-vdW-DF2": -0.2, "RPBE": 0.09, "ωB97M-V on a cluster": -0.19}, "agreement": "The slab's 3 methods with dispersion agree on the sign, and span 0.07 eV, or 27% of r²SCAN+rVV10's value. RPBE, without dispersion, has the opposite sign to r²SCAN+rVV10.", "zero_point_term_to_add_eV": {"r²SCAN+rVV10": 0.03}}, {"quantity": "reaction energy", "definition": "The energy of the path's end less that of the reactants apart. It's negative where the step releases energy. The product is the minimum in which this path ends, and may not be the lowest.", "eV": {"r²SCAN+rVV10": -0.65, "CCSD(T) on a cluster": -0.19, "HSE06-D3(BJ)": -0.55, "rev-vdW-DF2": -0.58, "RPBE": 0.05, "ωB97M-V on a cluster": -0.3}, "agreement": "The slab's 3 methods with dispersion agree on the sign, and span 0.10 eV, or 15% of r²SCAN+rVV10's value. RPBE, without dispersion, has the opposite sign to r²SCAN+rVV10.", "zero_point_term_to_add_eV": {"r²SCAN+rVV10": 0.11}}], "rate_constants": {"about": "log₁₀ of rates in s⁻¹ over one saddle at one site, by harmonic transition-state theory. Each takes its method's energies, and r²SCAN+rVV10's quantum vibrations of the atoms that the zero-point terms cover, with those under 50 cm⁻¹ raised to that. The spread is that of the methods with dispersion. It isn't the whole error, since tunnelling, other paths, anharmonic motion and the other atoms' entropy are left out. None is given where a barrier is too low for the theory, or from a molecule that the method binds by under 3kT. They haven't been checked against measurements, and aren't rates of growth or etching.", "tables": [{"of": "From the gas over the saddle. It's for a free site and an ideal gas at 1 Torr, and holds while adsorbed molecules mostly desorb again. None is given where they would mostly fill the site.", "rates": [{"celsius": 25, "log10_per_second": {"r²SCAN+rVV10": -15.2, "CCSD(T) on a cluster": -25.5, "HSE06-D3(BJ)": -19.3, "rev-vdW-DF2": -15.8, "RPBE": -28.8, "ωB97M-V on a cluster": -23.2}, "spread_in_decades": 10.3}, {"celsius": 250, "log10_per_second": {"r²SCAN+rVV10": -8.6, "CCSD(T) on a cluster": -14.5, "HSE06-D3(BJ)": -10.9, "rev-vdW-DF2": -8.9, "RPBE": -16.3, "ωB97M-V on a cluster": -13.1}, "spread_in_decades": 5.9}, {"celsius": 600, "log10_per_second": {"r²SCAN+rVV10": -4.9, "CCSD(T) on a cluster": -8.4, "HSE06-D3(BJ)": -6.3, "rev-vdW-DF2": -5.1, "RPBE": -9.5, "ωB97M-V on a cluster": -7.6}, "spread_in_decades": 3.5}]}, {"of": "From the path's start over the saddle. The molecule can desorb instead, so this doesn't rank gases by how readily they react.", "rates": [{"celsius": 25, "log10_per_second": {"r²SCAN+rVV10": -8.7, "CCSD(T) on a cluster": -17.8, "HSE06-D3(BJ)": -11.8, "rev-vdW-DF2": -8.3, "RPBE": null, "ωB97M-V on a cluster": -15.5}, "spread_in_decades": 9.5}, {"celsius": 250, "log10_per_second": {"r²SCAN+rVV10": -0.8, "CCSD(T) on a cluster": -5.9, "HSE06-D3(BJ)": -2.5, "rev-vdW-DF2": -0.5, "RPBE": null, "ωB97M-V on a cluster": -4.6}, "spread_in_decades": 5.4}, {"celsius": 600, "log10_per_second": {"r²SCAN+rVV10": 3.4, "CCSD(T) on a cluster": null, "HSE06-D3(BJ)": null, "rev-vdW-DF2": null, "RPBE": null, "ωB97M-V on a cluster": null}}]}, {"of": "Backwards from the path's end over the saddle.", "rates": [{"celsius": 25, "log10_per_second": {"r²SCAN+rVV10": -12.2, "CCSD(T) on a cluster": -14.7, "HSE06-D3(BJ)": -14.6, "rev-vdW-DF2": -11.6, "RPBE": -13.8, "ωB97M-V on a cluster": -14.1}, "spread_in_decades": 3.1}, {"celsius": 250, "log10_per_second": {"r²SCAN+rVV10": -1.5, "CCSD(T) on a cluster": -2.9, "HSE06-D3(BJ)": -2.9, "rev-vdW-DF2": -1.2, "RPBE": -2.5, "ωB97M-V on a cluster": -2.6}, "spread_in_decades": 1.7}, {"celsius": 600, "log10_per_second": {"r²SCAN+rVV10": 4.2, "CCSD(T) on a cluster": 3.3, "HSE06-D3(BJ)": 3.3, "rev-vdW-DF2": 4.4, "RPBE": 3.6, "ωB97M-V on a cluster": 3.5}, "spread_in_decades": 1.1}]}]}, "notes": ["A separate search over sites and conformers found no product of this equation alone that lies more than 0.05 eV below this path's."], "states": {"about": "All of these are r²SCAN+rVV10's, unless a key names another method. An atom's number is its place in the cell, and a bonded neighbour is any atom within about 1.3 times the sum of the covalent radii, which at a saddle can be a mere contact. Energies count from the surface before the step, with any arriving gas far away. An imaginary wavenumber is from DFT's curvature along a direction that the optimiser's model gave, so its size is roughly a lower limit. Stiff vibrations are the harmonic ones above 1300 cm⁻¹, of the atoms around the reacting bonds alone. A slab's gap and edges are those of the whole thin slab at its k-points, surface states and underside included, so they aren't the material's own. Where a molecule has no bound empty level, its LUMO is a state of its box. The dipole is the whole cell's, and is positive where its positive end is on top. Bader's charges are from VASP's smooth valence density, in basins that critic2 found, and in tests lay up to 0.23 e from those of our DFT code (about 6% of Si's, and 10% of H's). ", "in_order": [{"state": "the surface before the step", "is": "a minimum", "lengths_Å": {"Si85–O78": 1.59}, "bonded_neighbours_Å": {"O78": "Si85 1.59, Si66 1.61", "Si85": "F133 1.56, F134 1.57, F120 1.58, O78 1.59"}, "bader_charges_e": {"O78": -1.62, "Si85": 3.29}, "gap_eV": {"r²SCAN+rVV10": 6.56, "HSE06-D3(BJ)": 7.74}, "band_edges_from_the_vacuum_eV": {"r²SCAN+rVV10": {"highest_filled": -9.24, "lowest_empty": -2.67}, "HSE06-D3(BJ)": {"highest_filled": -10.19, "lowest_empty": -2.46}}, "dipole_e_Å": -0.73, "angles_deg": {"Si85–O78–Si66": 168}}, {"state": "the arriving gas", "is": "a molecule of CF₂", "bonded_neighbours_Å": {"C136": "F138 1.31, F137 1.31"}, "bader_charges_e": {"C136": 1.35}, "homo_lumo_gap_eV": {"r²SCAN+rVV10": 4.25, "HSE06-D3(BJ)": 5.7}}, {"state": "the path's start", "is": "a minimum", "energy_eV": -0.26, "lengths_Å": {"Si85–C136": 5.02, "O78–C136": 5.1, "Si85–O78": 1.59}, "bonded_neighbours_Å": {"O78": "Si85 1.59, Si66 1.61", "Si85": "F133 1.56, F134 1.57, F120 1.58, O78 1.59", "C136": "F137 1.30, F138 1.30"}, "bader_charges_e": {"O78": -1.62, "Si85": 3.29, "C136": 1.37, "sum over the atoms from the gas": 0.03}, "gap_eV": {"r²SCAN+rVV10": 4.35, "HSE06-D3(BJ)": 5.82}, "dipole_e_Å": -0.58}, {"state": "the saddle", "is": "a saddle", "energy_eV": 0.83, "lengths_Å": {"Si85–C136": 1.86, "O78–C136": 1.85, "Si85–O78": 1.94}, "angles_deg": {"O78–Si85–C136": 58, "Si85–O78–C136": 59}, "imaginary_wavenumber_per_cm": 218, "stiff_vibrations_per_cm": [1390], "bonded_neighbours_Å": {"O78": "Si66 1.66, Si85 1.94", "Si85": "F134 1.58, F120 1.59, F133 1.60, C136 1.86, O78 1.94", "C136": "F138 1.29, F137 1.29, Si85 1.86"}, "bader_charges_e": {"O78": -1.4, "Si85": 3.24, "C136": 1.16, "sum over the atoms from the gas": -0.14}, "gap_eV": {"r²SCAN+rVV10": 5.62, "HSE06-D3(BJ)": 6.97}, "dipole_e_Å": -0.52}, {"state": "the path's end", "is": "a minimum", "energy_eV": -0.65, "lengths_Å": {"Si85–C136": 1.92, "O78–C136": 1.34, "Si85–O78": 2.9}, "bonded_neighbours_Å": {"O78": "C136 1.34, Si66 1.62", "Si85": "F134 1.56, F133 1.57, F120 1.57, C136 1.92", "C136": "O78 1.34, F137 1.38, F138 1.38, Si85 1.92"}, "bader_charges_e": {"O78": -1.43, "Si85": 3.16, "C136": 1.22, "sum over the atoms from the gas": -0.08}, "gap_eV": {"r²SCAN+rVV10": 6.25, "HSE06-D3(BJ)": 7.35}, "dipole_e_Å": -0.86}]}, "structures": {"about": "Positions in Å of the reacting groups and the atoms that hold them, with the vacuum along +z. The minima and saddles are r²SCAN+rVV10's. The slab is periodic in its plane, so two bonded atoms may be printed a cell apart.", "the path's start": "Si66 -2.30 12.13 12.50; O78 -2.57 11.16 13.75; Si85 -2.97 10.52 15.14; F120 -4.46 10.85 15.54; F133 -2.06 11.08 16.29; F134 -2.82 8.96 15.07; C136 -2.89 15.28 16.74; F137 -2.06 16.11 17.30; F138 -2.91 14.24 17.53", "the saddle": "Si66 -2.29 12.07 12.69; O78 -2.65 11.26 14.09; Si85 -3.41 10.02 15.38; F120 -4.89 10.59 15.36; F133 -3.37 9.18 16.74; F134 -3.15 8.82 14.38; C136 -2.37 11.47 15.90; F137 -2.85 12.61 16.26; F138 -1.10 11.43 16.15", "the path's end": "Si66 -2.36 12.04 12.53; O78 -2.78 10.89 13.59; Si85 -4.46 10.45 15.91; F120 -5.60 11.48 15.60; F133 -4.02 10.69 17.40; F134 -5.03 8.99 15.81; C136 -2.84 10.62 14.90; F137 -2.03 11.49 15.60; F138 -2.27 9.37 15.08"}, "notes_on_the_results": {"doubts": ["Its highest filled level lies at its back."]}, "run_times": ["search for the lowest product with the learned potential PET-MAD and D3(BJ), 2 runs (135 to 138 atoms): 502 to 575 s each on 16 vCPUs (AMD EPYC).", "relaxations with the learned potential PET-MAD and D3(BJ) (135 atoms): 573 s on 8 vCPUs (AMD EPYC).", "search for the step's paths with the learned potential PET-MAD and D3(BJ) (138 atoms): 4,213 s on 16 vCPUs (AMD EPYC).", "starts for a second search with the learned potential PET-MAD and D3(BJ) (138 atoms): 604 s on 8 vCPUs (AMD EPYC).", "searches for saddles and their ends with a learned potential, and not DFT (138 atoms): 101 s on one shared H100.", "single points on a second search's paths with the learned potential PET-MAD and D3(BJ) (138 atoms): 50 s on 4 vCPUs (AMD EPYC).", "first guesses at the step's saddles with the learned potential PET-MAD and D3(BJ) (138 atoms): 602 s on 16 vCPUs (AMD EPYC).", "relaxations with a learned potential, and not DFT (138 atoms): 59 s on one shared H100.", "checks of the proposed structures with the learned potential PET-MAD and D3(BJ) (138 atoms): 22 s on 8 vCPUs (AMD EPYC).", "single points of a molecule or a capped cluster in HSE06-D3(BJ), ωB97M-V, r²SCAN+rVV10, in a triple-zeta basis, in PySCF, 5 runs (3 to 12 atoms): 28 to 101 s each on 8 vCPUs (AMD EPYC).", "CCSD(T) of a molecule or a capped cluster in a triple-zeta basis, with MP2 in a quadruple-zeta one, in PySCF, 2 runs (3 to 9 atoms): 13 to 52 s each on 8 vCPUs (AMD EPYC).", "CCSD(T) of a molecule or a capped cluster in a triple-zeta basis, with MP2 in a quadruple-zeta one, in PySCF, 3 runs (12 atoms): 347 to 498 s each on 16 vCPUs (AMD EPYC, Intel Xeon)."]}